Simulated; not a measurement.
{"formula": "NaLa2PaS6", "space_group": "R3", "property": "spin–orbit splittings at the band edges", "method": {"name": "r²SCAN with spin–orbit coupling", "program": "dft", "known_error": "In our tests on 11 semiconductors with no atom heavier than tellurium, r²SCAN's split-off energies were typically 5% under the measured ones (in Carrier and Wei, arXiv:cond-mat/0403409), while its gaps are usually too narrow, and its spin splittings have had only one test against measurement (Sakano et al., arXiv:1205.3005)."}, "notes": ["The bands, and so the gap, were made self-consistent with spin–orbit coupling, with no atom moved.", "Coordinates of k are in the reciprocal axes of the conventional cell.", "The remaining notes are on the crystal's structure and ground state.", "Few compounds of Pa have been made, so a missing competing phase is likelier than usual.", "The gap in r²SCAN+rVV10 is typically 20 to 30% too narrow, by our tests.", "With spin–orbit coupling a gap in r²SCAN+rVV10 is usually too narrow, so it needn't be nearer the real one than the gap without."], "structure": {"cell": {"a": 7.161, "c": 18.316}, "sites": [["Na", "3a", 0, 0, 0], ["La", "3a", 0, 0, 0.212], ["La", "3a", 0, 0, 0.7212], ["Pa", "3a", 0, 0, 0.5113], ["S", "9b", 0.0066, 0.383, 0.772], ["S", "9b", 0.0448, 0.6569, 0.2702]], "relaxed_in": "r²SCAN+rVV10", "starting_structure": "a calculated one from the Alexandria database"}, "values": {"r²SCAN_gap_without_the_coupling_eV": 2.38, "r²SCAN_gap_with_the_coupling_eV": 2.23, "valence_top_at": "near k = (0.39, −0.36, 1.13)", "conduction_bottom_at": "near k = (0.06, 0.5, 0.06)", "valence_spin_splitting_meV": 44, "valence_spin_splitting_coefficient_α_eV_Å": 0.25, "conduction_spin_splitting_meV": 49, "conduction_spin_splitting_coefficient_α_eV_Å": 0.16}, "ground_state": {"method": "r²SCAN+rVV10", "program": "dft", "energy_above_hull_meV_per_atom": 79, "magnetic_order": "none"}, "notes_on_the_results": {"notes": ["Without the coupling, neither edge is a threefold level that lies clear of the other bands, so no split-off energy is given.", "Spins at the valence edge: the band's two branches lie 44 meV apart. The edge lies 0.136 Å⁻¹ from the zone-boundary point k = (0, 0.5, 1), where time reversal makes them meet, and 18 meV higher than the band there. Near that point they part by 2αk, with a linear coefficient α of 0.25 eV Å roughly along [1 3 −1], 0.08 roughly along [1 2 1], and next to nothing at right angles to both. The spins keep mostly to one axis, roughly along [1 −1 1]. Their component along it makes up 91% of their squared length, with each direction of k weighted by its splitting squared. The points that are equivalent to it, or nearly, have other axes, and over them all the share is 68%. Rashba's pattern makes up 22% of the spins' squared length, with the same weights.", "Spins at the conduction edge: the band's two branches lie 49 meV apart. The edge lies 0.199 Å⁻¹ from the zone-boundary point k = (0.5, 0, 0.5), where time reversal makes them meet, and 15 meV lower than the band there. Near that point they part by 2αk, with a linear coefficient α of 0.16 eV Å along [1 0 −1], 0.09 roughly along [1 −2 0], and next to nothing at right angles to both. The spins mix Rashba's pattern with a radial one. Their component along any one axis makes up at most 73% of their squared length, with each direction of k weighted by its splitting squared. The points that are equivalent to it, or nearly, have other axes, and over them all the share is 45%. Rashba's pattern makes up 26% of the spins' squared length, with the same weights."]}, "run_times": {"this_property": ["r²SCAN single point, 2 runs (10 atoms): 13 s (50 k-points) and 19 s (162 k-points) on 4 vCPUs (Intel Xeon).", "r²SCAN single point with band energies, 2 runs (10 atoms, 50 k-points): 15 s (bands at 14 k-points) and 30 s (bands at 42 k-points) on 4 vCPUs (Intel Xeon).", "r²SCAN+SOC single point with band energies (10 atoms, 50 k-points, with a search for the band edges over many further k-points): 34 s on 16 vCPUs (Intel Xeon).", "Together these used 14 vCPU-minutes."]}}